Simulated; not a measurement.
{"formula": "Sc2Cu2Ag", "space_group": "P4/mbm", "property": "relaxed structure and formation energy", "method": {"name": "r²SCAN", "program": "dft", "known_error": "On alloys and other crystals with few anions or none in our tests, it missed measured formation enthalpies by 0.05 eV per atom and volumes by 1.5% on average. Its competing phases and elements may have used any of our builds. Put on one zero, their energies agreed within 0.13 meV per atom in nine of ten, but about one magnetic run in fifty ended in another state."}, "notes": ["A learned potential took the relaxation's first steps, and DFT finished it. No distortion of lower symmetry was looked for, except any that an order of spins or orbitals brings, so the crystal may be unstable against one.", "The hull is built from a list of measured and predicted phases of these elements, in the same method. Most of those were relaxed by a learned potential and then loosely by DFT, which in a few left the potential's cell as it was.", "In our tests the cohesive energies of 22 transition metals missed by 0.4 eV per atom on average, and a compound carries its elements' errors in proportion.", "The states at the Fermi level are averaged over about 0.1 eV.", "The formation energy is relative to hcp Sc (ferromagnetic in r²SCAN, unlike the real metal; the moments lower that metal by about 40 meV per Sc atom), fcc Cu and fcc Ag.", "Our list of phases has no other structure of this formula, so none was compared."], "structure": {"cell": {"a": 7.139, "c": 3.371}, "sites": [["Sc", "4g", 0.1715, 0.6715, 0], ["Cu", "4h", 0.3763, 0.8763, 0.5], ["Ag", "2b", 0, 0, 0.5]], "relaxed_in": "r²SCAN", "before_relaxation": {"source": "a calculated one from the Alexandria database", "space_group": "P4/mbm", "cell": {"a": 7.175, "c": 3.43}, "sites": [["Sc", "4g", 0.1717, 0.6717, 0], ["Cu", "4h", 0.3764, 0.8764, 0.5], ["Ag", "2b", 0, 0, 0.5]]}}, "values": {"formation_energy_eV_per_atom": -0.237, "energy_above_hull_meV_per_atom": 32, "cohesive_energy_eV_per_atom": 3.98, "band_gap_eV": 0.0, "states_at_fermi_level_per_eV_per_atom": 0.75, "unenhanced_sommerfeld_coefficient_mJ_per_K2_per_mol_of_atoms": 1.76, "density_g_per_cm3": 6.28, "volume_Å3_per_atom": 17.18, "magnetic_order": "none", "dimensions_of_bonding": 3, "is_polar": false, "nearest_neighbours_Å": {"Cu–Cu": 2.5, "Sc–Cu": 2.67, "Cu–Ag": 2.83}, "neighbours": {"Sc": "6 Cu (2 at 2.67 and 4 at 2.72 Å), 4 Ag at 3.14 Å and 3 Sc (2 at 3.37 and 1 at 3.46 Å)", "Cu": "1 Cu at 2.50 Å, 6 Sc (2 at 2.67 and 4 at 2.72 Å) and 2 Ag at 2.83 Å", "Ag": "4 Cu at 2.83 Å, 8 Sc at 3.14 Å and 2 Ag at 3.37 Å"}, "lowest_mixture_of_other_formulas": [{"formula": "ScCu", "space_group": "Pm-3m", "share_of_atoms": 0.4, "formation_energy_eV_per_atom": -0.27, "structure_is_from": "the Materials Project"}, {"formula": "ScAg2", "space_group": "I4/mmm", "share_of_atoms": 0.3, "formation_energy_eV_per_atom": -0.292, "structure_is_from": "the Materials Project"}, {"formula": "ScCu2", "space_group": "I4/mmm", "share_of_atoms": 0.3, "formation_energy_eV_per_atom": -0.245, "structure_is_from": "the Materials Project"}], "energy_above_that_mixture_meV_per_atom": 32}, "notes_on_the_results": {"notes": ["No lower state came from starting with parallel or opposed spins."]}, "run_times": {"relaxation_and_ground_state": ["The learned potential PET-MAD, first guess at the structure, which DFT may not use (10 atoms): 13 s on 4 vCPUs (AMD EPYC).", "r²SCAN single point, 10 runs: from 9 s (10 atoms, 192 k-points, light settings) to 33 s (20 atoms, 96 k-points, spin-polarised, light settings) on 4 vCPUs (AMD EPYC), summing to 3.6 min.", "r²SCAN single point (20 atoms, 96 k-points, spin-polarised, light settings): 21 s on 16 vCPUs (AMD EPYC).", "r²SCAN relaxation (10 atoms, 216 k-points, 5 steps): 21 s on 4 vCPUs (AMD EPYC).", "r²SCAN single point with band energies (10 atoms, 252 k-points, bands at 148 k-points): 13 s on 16 vCPUs (AMD EPYC).", "Together these used 26 vCPU-minutes."]}}